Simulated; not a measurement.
{"formula": "Cs3LaNb2O8", "space_group": "P-3m1", "property": "orbital make-up of the electronic states", "method": {"name": "r²SCAN, with Löwdin's projections of the states", "program": "our DFT code", "known_error": "In our tests on 61 crystals, our DFT code and VASP agreed within 0.05 eV on a centre and 1 point on a share nine times in ten, but another choice of orbitals often changes a share by 10 to 60% of itself, and typically moves a centre by 0.1 eV, or by 0.3 for an early metal's d and 0.7 for a metal's p."}, "notes": ["Our DFT code projects the states on free atoms' orbitals, made orthogonal by Löwdin's method, and our own script averages over energy, so counts and shares are approximate.", "A shell's centre is the mean energy of the middle 80% of its filled states, over all its element's atoms, and its marks are the means around their 10% and 90% points. Its count includes its share of the bonds, so a formally empty shell has one too.", "What a shell has below the lowest energy that is counted, as in the 2s bands of N, O and F, is left out, so its count can be short.", "Energies are from the valence-band top, and states are counted down to −12 eV, or −17 for Cs 5p. A shell may have gaps between its marks, so its centre is a mean and needn't be a level. Weight in a distant band can pull a mark far out, and the centre too.", "The shares of the highest filled and the lowest empty state are means over any states that are degenerate with them. Those within 0.3 eV can differ, since a flatter band nearby can outweigh that state.", "The rest of the states lies in shells that aren't named, such as most elements' outer s, or in no orbital, as between the atoms. Most metals' empty p shells aren't projected on, so their neighbours' counts and shares take in part of that weight.", "The empty d shell of Cs isn't projected on, so the other atoms' shares take in part of that weight.", "The d shell of La is wide enough to take in part of the neighbours' states, so its weight in the filled states can be too high.", "The f shell of La is empty in the free atom, so its count is mixed in from other states, and its weight in the filled states depends much on the projection.", "These states are calculated without spin–orbit coupling, which would split Cs 5p.", "The remaining notes are on the crystal's structure and ground state.", "In a wide-gap oxide of Ti, V, Nb, Ta, Mo or W, the gap in r²SCAN is typically 0 to 15% below the measured edge of absorption, by our tests."], "structure": {"cell": {"a": 6.462, "c": 8.382}, "sites": [["Cs", "1a", 0, 0, 0], ["Cs", "2d", "1/3", "2/3", 0.2964], ["La", "1b", 0, 0, 0.5], ["Nb", "2d", "1/3", "2/3", 0.7448], ["O", "2d", "1/3", "2/3", 0.9585], ["O", "6i", 0.1754, 0.8246, 0.6699]], "relaxed_in": "r²SCAN", "starting_structure": "a calculated one from the Alexandria database"}, "values": {"filled_shells": {"Cs 5p": {"electrons_per_atom": 5.9, "centre_eV": -6.34, "lower_mark_eV": -6.5, "upper_mark_eV": -5.7}, "La 5d": {"electrons_per_atom": 1.1, "centre_eV": -2.03, "lower_mark_eV": -4.1, "upper_mark_eV": -0.7}, "La 4f": {"electrons_per_atom": 0.2, "centre_eV": -1.14, "lower_mark_eV": -2.3, "upper_mark_eV": -0.3}, "Nb 4d": {"electrons_per_atom": 2.8, "centre_eV": -2.31, "lower_mark_eV": -3.1, "upper_mark_eV": -1.8}, "O 2p": {"electrons_per_atom": 4.9, "centre_eV": -1.19, "lower_mark_eV": -2.6, "upper_mark_eV": -0.2}}, "shares_within_0.3_eV_of_the_valence_band_top_percent": {"O 2p": 96, "Nb 4d": 1, "the rest": 2}, "shares_within_0.3_eV_of_the_conduction_band_bottom_percent": {"Nb 4d": 45, "La 5d": 31, "O 2p": 10, "La 4f": 2, "the rest": 11}, "shares_of_the_highest_filled_state_percent": {"O 2p": 98, "the rest": 2}, "shares_of_the_lowest_empty_state_percent": {"Nb 4d": 46, "La 5d": 34, "O 2p": 8, "the rest": 12}}, "ground_state": {"method": "r²SCAN", "program": "our DFT code", "energy_above_hull_meV_per_atom": 6, "magnetic_order": "none"}, "notes_on_the_results": {"notes": ["The highest energy at which Cs 5p holds most of the states is −6.07 eV, and the next band begins 3.15 eV above that."]}, "run_times": {"this_property": ["Our DFT code, r²SCAN single point with density of states (14 atoms, 75 k-points, 700-point k-mesh for the density of states): 26 s on 16 vCPUs (Intel Xeon)."]}}